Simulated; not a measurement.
{"formula": "Sc4ZrCo", "space_group": "P4/mmm", "property": "orbital make-up of the electronic states", "method": {"name": "r²SCAN, with Löwdin's projections of the states", "program": "our DFT code", "known_error": "In our tests on 61 crystals, our DFT code and VASP agreed within 0.05 eV on a centre and 1 point on a share nine times in ten, but another choice of orbitals often changes a share by 10 to 60% of itself, and typically moves a centre by 0.1 eV, or by 0.3 for an early metal's d and 0.7 for a metal's p."}, "notes": ["Our DFT code projects the states on free atoms' orbitals, made orthogonal by Löwdin's method, and our own script averages over energy, so counts and shares are approximate.", "A shell's centre is the mean energy of the middle 80% of its filled states, over all its element's atoms, and its marks are the means around their 10% and 90% points. Its count includes its share of the bonds, so a formally empty shell has one too.", "Energies are from the Fermi level, and states are counted down to −12 eV, or −17 for Sc 3d and Zr 4d. A shell may have gaps between its marks, so its centre is a mean and needn't be a level. Weight in a distant band can pull a mark far out, and the centre too.", "Densities of states are of both spins, and are converged to about 5%, except beside narrow peaks and in dips. Those at the Fermi level are averaged over about 0.1 eV, so beside a steep edge they take in its tail.", "The rest of the states lies in shells that aren't named, such as most elements' outer s, or in no orbital, as between the atoms. Most metals' empty p shells aren't projected on, so their neighbours' counts and shares take in part of that weight.", "The d shell of Sc is wide enough to take in part of the neighbours' states, so its weight in the filled states and at the Fermi level can be too high.", "The remaining notes are on the crystal's structure and ground state.", "r²SCAN puts the magnetic metals Cr, Fe and Co too low in energy beside many of their compounds, so one that has been made can seem unstable, most of all where that element is among its competing phases.", "r²SCAN can give a metal moments that are too large, or that the real one lacks, and can choose the wrong order."], "caution": "The crystal's structure or ground state is in some doubt; see the notes after the results.", "structure": {"cell": {"a": 3.193, "c": 12.821}, "sites": [["Sc", "2g", 0, 0, 0.3819], ["Sc", "2h", 0.5, 0.5, 0.1763], ["Zr", "1a", 0, 0, 0], ["Co", "1d", 0.5, 0.5, 0.5]], "relaxed_in": "r²SCAN", "starting_structure": "a calculated one from the Alexandria database"}, "values": {"filled_shells": {"Sc 3d": {"electrons_per_atom": 1.8, "centre_eV": -1.22, "lower_mark_eV": -2.8, "upper_mark_eV": -0.2}, "Zr 4d": {"electrons_per_atom": 3.3, "centre_eV": -1.11, "lower_mark_eV": -2.2, "upper_mark_eV": -0.2}, "Co 3d": {"electrons_per_atom": 7.9, "centre_eV": -2.1, "lower_mark_eV": -3.2, "upper_mark_eV": -1.1}}, "states_at_the_fermi_level_per_eV_per_atom": 1.0, "mean_states_per_eV_per_atom_in_ranges_from_the_fermi_level": {"−1.5 to 0 eV": 1.19, "−0.3 to 0 eV": 1.09, "0 to 0.3 eV": 0.92, "0 to 1.5 eV": 1.29}, "shares_at_the_fermi_level_percent": {"Sc 3d": 60, "Zr 4d": 18, "Co 3d": 3, "the rest": 19}, "states_at_the_fermi_level_per_eV_per_atom_of_its_element": {"Sc 3d": 0.89, "Zr 4d": 1.1, "Co 3d": 0.17}}, "ground_state": {"method": "r²SCAN", "program": "our DFT code", "energy_above_hull_meV_per_atom": 36, "magnetic_order": "ferromagnetic", "kind_of_order_is_decided_in_this_method": false}, "notes_on_the_results": {"notes": ["Within 1.5 eV of the Fermi level the density of states, per eV and atom and averaged over about 0.1 eV, is highest (1.67) at +0.90 eV. Within 1.5 eV of the Fermi level it is lowest (0.83) at +0.25 eV.", "The remaining notes are on the crystal's structure and ground state.", "The magnetic order is undecided, since the lowest states are too close to rank with confidence."]}, "run_times": {"this_property": ["Our DFT code, r²SCAN single point with density of states (6 atoms, 363 k-points, 2,205-point k-mesh for the density of states, spin-polarised): 32 s on 16 vCPUs (Intel Xeon)."]}}